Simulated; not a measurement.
{"formula": "Ba2Sn3S8", "space_group": "C2/m", "property": "lattice thermal conductivity", "of": {"temperature_K": 300}, "method": {"name": "the phonons' Boltzmann equation with three-phonon, four-phonon and isotope scattering, and wave-like tunnelling between branches, on forces from r²SCAN+rVV10", "program": "The DFT code, phono3py 4.13 and FourPhonon 1.3, with our own scripts for the force constants", "known_error": "In our test of r²SCAN near 300 K on 44 crystals that are bonded in three dimensions, it lay typically 13% above single crystals' measured values and 50% above polycrystals', and one in ten was off by a factor of 2."}, "notes": ["The crystal is taken as perfectly ordered, and any mixing of its elements on one kind of site, as in a solid solution, would usually lower the conductivity, and greatly if their masses differ widely.", "The conductivity is a mean over directions, for the perfect lattice as it is at 0 K, whether or not that survives to this temperature.", "The force constants were fitted to the forces in 108 randomly displaced supercells, with Born charges found by perturbation theory with r²SCAN.", "The strongest bonds set the cubic forces' share, which says little of a loosely held atom.", "The carriers' medians are weighted by the heat that each mode carries, and that of the free path needn't be the product of the other two. These medians follow whichever modes still carry the heat, so more scattering can raise them.", "Branches are counted from the lowest at each wavevector.", "The phonons' mesh has 630 wavevectors, and a listed mode's share of the heat is that of all its equivalent wavevectors together. The modes nearest Γ also stand for the longer waves that the mesh misses, so their shares, and those of the lowest frequencies, depend on the mesh.", "Tunnelling between branches is in the conductivity, and is left out of the shares of the heat and of the medians.", "An element's sites are numbered in the order in which the structure lists them.", "Wavevectors q are in the reciprocal axes of the conventional cell.", "The values leave out spin–orbit coupling.", "The remaining notes are on the crystal's structure and ground state.", "The gap in r²SCAN+rVV10 is typically 20 to 30% too narrow, by our tests."], "structure": {"cell": {"a": 14.926, "b": 7.628, "c": 6.589, "beta": 108.4}, "sites": [["Ba", "4i", 0.2679, 0, 0.8303], ["Sn", "2a", 0, 0, 0], ["Sn", "4h", 0, 0.2596, 0.5], ["S", "4i", 0.1004, 0, 0.4006], ["S", "4i", 0.386, 0, 0.5208], ["S", "8j", 0.0977, 0.2309, 0.8912]], "relaxed_in": "r²SCAN+rVV10", "starting_structure": "a calculated one from the Alexandria database"}, "values": {"conductivity_W_per_m_K": 2.3, "conductivity_by_axis_W_per_m_K": {"a": 2.1, "b": 1.9, "c": 2.9}, "principal_conductivities_W_per_m_K": [1.9, 2.0, 2.9], "isotopically_pure_conductivity_W_per_m_K": 2.3, "conductivity_in_100_nm_grains_W_per_m_K": 1.5, "conductivity_by_axis_within_one_100_nm_grain_W_per_m_K": {"a": 1.4, "b": 1.4, "c": 1.8}, "frequency_below_which_heat_is_carried_in_100_nm_grains_cm-1": {"50%": 40, "90%": 113}, "percent_of_heat_by_the_lowest_three_branches_in_100_nm_grains": 70, "lattice_thermal_diffusivity_mm2_per_s": 1.6, "isochoric_heat_capacity_MJ_per_m3_K": 1.4, "heat_carriers": {"median_free_path_nm": 43, "median_speed_km_per_s": 2.2, "median_lifetime_ps": 19, "percent_of_heat_capacity_that_carries_half_the_heat": 0.61}, "frequency_below_which_heat_is_carried_cm-1": {"50%": 32, "90%": 89}, "percent_of_heat_by_frequency_cm-1": {"0 to 20": 21, "20 to 40": 43, "40 to 60": 18, "60 to 80": 6, "80 to 100": 4, "100 to 120": 2, "120 to 140": 1, "over 140": 5}, "percent_of_heat_by_branch": {"1": 23, "2": 30, "3": 27, "4": 4, "5": 1, "6": 1, "7 to 39": 14}, "modes_that_carry_the_most_heat": [{"branch": 3, "at": "q = (1/5, 0, −1/9)", "equivalent_wavevectors": 2, "frequency_cm-1": 29, "speed_km_per_s": 4.4, "lifetime_ps": 46, "percent_of_heat": 2.9}, {"branch": 3, "at": "q = (1/5, 0, 0)", "equivalent_wavevectors": 2, "frequency_cm-1": 21, "speed_km_per_s": 4.3, "lifetime_ps": 61, "percent_of_heat": 2.9}, {"branch": 3, "at": "q = (0, 0, 1/9)", "equivalent_wavevectors": 2, "frequency_cm-1": 26, "speed_km_per_s": 4.2, "lifetime_ps": 44, "percent_of_heat": 2.6}, {"branch": 3, "at": "q = (0, 1/7, 1/9)", "equivalent_wavevectors": 4, "frequency_cm-1": 37, "speed_km_per_s": 4.1, "lifetime_ps": 23, "percent_of_heat": 2.2}, {"branch": 3, "at": "q = (1/5, 1/7, −1/9)", "equivalent_wavevectors": 4, "frequency_cm-1": 35, "speed_km_per_s": 3.9, "lifetime_ps": 25, "percent_of_heat": 2.1}, {"branch": 3, "at": "q = (0, 1/7, 0)", "equivalent_wavevectors": 2, "frequency_cm-1": 26, "speed_km_per_s": 3.9, "lifetime_ps": 37, "percent_of_heat": 2.1}, {"branch": 2, "at": "q = (0, 1/7, 1/9)", "equivalent_wavevectors": 4, "frequency_cm-1": 17, "speed_km_per_s": 2.6, "lifetime_ps": 54, "percent_of_heat": 2.1}, {"branch": 1, "at": "q = (1/5, 1/7, 0)", "equivalent_wavevectors": 4, "frequency_cm-1": 16, "speed_km_per_s": 2.6, "lifetime_ps": 48, "percent_of_heat": 2.0}], "heat_capacity_weighted_anharmonic_linewidth_percent_of_frequency": 3.0, "cubic_forces_at_classical_thermal_displacements_percent_of_harmonic": 19, "four_phonon_percent_of_heat_carrying_phonons_scattering": 5, "tunnelling_percent_of_conductivity": 8}, "ground_state": {"method": "r²SCAN+rVV10", "program": "dft", "energy_above_hull_meV_per_atom": 75, "magnetic_order": "none"}, "notes_on_the_results": {"notes": ["The direction of the lowest principal value lies along b.", "The conductivity would be 5% higher without four-phonon scattering, and 1% lower in the relaxation-time approximation.", "Our own correction for the longest sound waves, which phono3py's mesh samples poorly, gives 14% of the conductivity.", "The grains' walls are taken to scatter every phonon. The conductivity in grains includes 0.19 W/(m K) of tunnelling, which was calculated again with the walls' scattering added to the modes' widths. The values by axis within one grain include tunnelling.", "Tunnelling isn't calculated again for the mean values without four-phonon scattering and with one isotope of each element, but is held at 0.19 W/(m K).", "By the fitted force constants, the lowest optical mode at Γ is 60 cm⁻¹, with 46% of its kinetic energy on Ba, 32% on Sn (32% on Sn2) and 22% on S (16% on S3); and the lowest mode of the waves that double the cell, at the zone-boundary point q = (1, 0, 0), is 29 cm⁻¹, moving the atoms mostly along b, with 65% of its kinetic energy on Sn (53% on Sn2 and 12% on Sn1) and 31% on S (13% on S2 and 11% on S1). Under 40 cm⁻¹ the fit can be off by tens of cm⁻¹, and can hide a weak instability. A mode can be low because its atoms are heavy, so these shares needn't show which atom is held most loosely.", "A separate calculation of its harmonic spectrum, by frozen waves, found no imaginary mode at its own wavevectors."]}, "run_times": {"this_property": ["Drawing of randomly displaced supercells: 2 s on 4 vCPUs (AMD EPYC).", "r²SCAN+rVV10 single point, 112 runs: from 6 s (39 atoms, 6 k-points) to 21 s (65 atoms, 2×2×2 k-mesh) on 16 vCPUs (AMD EPYC), summing to 22 min.", "r²SCAN DFPT permittivity and Born charges with their ground state (13 atoms, 72 k-points, further k-points of its own for the field's response): 34 s on 16 vCPUs (AMD EPYC).", "phono3py and FourPhonon, phonon Boltzmann transport with three-phonon scattering and randomly sampled four-phonon processes, after a fit of force constants to given forces (13 atoms, 630 three-phonon q-points): 6.2 min on 16 vCPUs (Intel Xeon).", "Together these used 7.7 vCPU-hours."]}}